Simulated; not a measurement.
{"formula": "Sb11S18", "space_group": "P1", "property": "plasma frequency and Fermi velocity", "method": {"name": "r²SCAN+rVV10", "program": "The DFT code and BoltzTraP2 26.3.1", "known_error": "In our tests on 28 metals, its plasma frequencies missed the measured ones by 13% in the median and were mostly too high, most of all in the magnets Fe and FeSn, at 1.7 and 2.6 times the measured."}, "notes": ["BoltzTraP2 interpolated the bands from 422 irreducible k-points. The sums over the Fermi surface are at 300 K, without spin–orbit coupling. The plasma frequency is Drude's, unscreened. All electrons are taken to have one mean free path λ, which isn't calculated. Correlations that make electrons heavier are left out."], "caution": "The crystal's structure or ground state is in some doubt; see the notes after the results.", "structure": {"cell": {"a": 6.641, "b": 7.937, "c": 15.175, "alpha": 75.84, "beta": 80.99, "gamma": 72.31}, "sites": [["Sb", "1a", 0, 0, 0], ["Sb", "1a", -0.0117, 0.7154, 0.2305], ["Sb", "1a", 0.0585, 0.1747, 0.1994], ["Sb", "1a", 0.1791, 0.3671, 0.6889], ["Sb", "1a", 0.1861, 0.8898, 0.6675], ["Sb", "1a", 0.3723, 0.2019, 0.4107], ["Sb", "1a", 0.6087, 0.9483, 0.8194], ["Sb", "1a", 0.6215, 0.473, 0.8041], ["Sb", "1a", 0.7425, 0.7859, 0.5426], ["Sb", "1a", 0.7582, 0.3037, 0.5331], ["Sb", "1a", 0.9584, 0.5199, 0.9929], ["S", "1a", 0.1877, 0.8828, 0.2944], ["S", "1a", 0.2073, 0.6947, 0.0844], ["S", "1a", 0.244, 0.1711, 0.0534], ["S", "1a", 0.2981, 0.3174, 0.248], ["S", "1a", 0.3376, 0.2508, 0.8427], ["S", "1a", 0.3422, 0.7741, 0.8431], ["S", "1a", 0.4512, 0.0751, 0.6202], ["S", "1a", 0.446, 0.6193, 0.6076], ["S", "1a", 0.6408, 0.3778, 0.3777], ["S", "1a", 0.617, 0.9046, 0.3906], ["S", "1a", 0.6826, 0.8459, 0.9839], ["S", "1a", 0.6889, 0.3702, 0.9665], ["S", "1a", 0.7822, 0.031, 0.151], ["S", "1a", 0.7885, 0.4664, 0.1542], ["S", "1a", 0.9181, 0.6427, 0.7531], ["S", "1a", 0.9167, 0.1863, 0.7373], ["S", "1a", 1.0046, 0.5029, 0.4931], ["S", "1a", 1.0288, 1.012, 0.5072]], "relaxed_in": "r²SCAN+rVV10", "starting_structure": "a calculated one from the Alexandria database"}, "values": {"plasma_frequency_eV": 0.96, "rms_fermi_velocity_1e5_m_per_s": 2.18, "resistivity_times_mean_free_path_1e-16_ohm_m2": 125, "lowest_plasma_frequency_eV": 0.27, "highest_plasma_frequency_eV": 1.34, "resistivity_times_mean_free_path_along_best_axis_1e-16_ohm_m2": 66.8, "resistivity_times_mean_free_path_along_worst_axis_1e-16_ohm_m2": 981}, "ground_state": {"method": "r²SCAN+rVV10", "program": "dft", "energy_above_hull_meV_per_atom": 84, "magnetic_order": "none"}, "notes_on_the_results": {"notes": ["The plasma frequency is 1.34 eV at 7° from b, 0.93 at 8° from the normal to the bc plane and 0.27 normal to the ab plane, with a root mean square of 0.96. On their own k-mesh, these sums have 0.19 states per eV and atom at the Fermi level.", "The resistivity times λ is 66.8 × 10⁻¹⁶ Ω m² at 8° from b, 125 at 9° from the normal to the bc plane and 981 normal to the ab plane, with a harmonic mean of 125.", "The remaining notes are on the crystal's structure and ground state.", "The crystal's relaxation moved far from the starting structure.", "The ground state's Fermi level lies about 0.8 eV below a gap of about 0.5 eV, with 3 holes between them for every 29 atoms."]}, "run_times": {"this_property": ["r²SCAN+rVV10 single point with band energies, 5 runs (29 atoms, 72 k-points): from 74 s (bands at 62 k-points) to 4.2 min (bands at 320 k-points) on 16 vCPUs (AMD EPYC), summing to 15 min.", "BoltzTraP2, band interpolation and Boltzmann transport, 3 runs (29 atoms): from 3 s (4 bands, 62 irreducible k-points) to 4 s (5 bands, 422 irreducible k-points) on 4 vCPUs (Intel Xeon), summing to 10 s.", "Together these used 3.9 vCPU-hours."]}}